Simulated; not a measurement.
{"molecule": "SiMe3(OCH2CF3)", "what": "How trimethyl(2,2,2-trifluoroethoxy)silane ionises, takes up an electron and breaks into ions, in the gas", "formula": "C5H11F3OSi", "ligands": {"Me": "methyl", "OCH2CF3": "2,2,2-trifluoroethoxo"}, "about": "Each species is calculated as one molecule in vacuum, in its lowest form found. Molecules are chosen to fill series, and some have never been made.", "series": ["The ions of MMe3(OCH2CF3), in the gas", "The ions of Si(OCH2CF3)X3, in the gas", "The ions of SiMe3X, in the gas", "Ions by the loss of Me from MMe3(OCH2CF3), in the gas", "Ions by the loss of X from Si(OCH2CF3)X3, in the gas", "Ions by the loss of Me from SiMe3X, in the gas", "Ions by the loss of OCH2CF3 from MMe3(OCH2CF3), in the gas", "Ions by the loss of OCH2CF3 from Si(OCH2CF3)X3, in the gas", "Ions by the loss of X from SiMe3X, in the gas"], "method": {"program": "PySCF 2.15.1, with density fitting. Our own code converges most of its orbitals, by direct minimisation, moves the atoms, and does some of its sums in a faster order.", "structures": "Relaxed in ωB97X-D3(BJ) and def2-TZVP (def2-SVP on C and H past 12 atoms), with core potentials beyond Kr, and with diffuse s and p functions for an anion. Differences of its forces gave the harmonic vibrations. Hirshfeld's charges and spins rest on spherical, spin-restricted Hartree–Fock atoms in their ground configurations, with fractional fillings.", "search": "A neutral's shapes, conformers and spins were searched with the learned potential OrbMol-v2, and then with DFT. Each ion was relaxed in its likely spins, first in def2-SVP, from the neutral's structure, from forms that the potential proposed and, with up to 8 atoms, from stretched and bent ones. It's the lowest form that any start reached, even if its bonds changed. Other isomers weren't searched for, and may lie lower.", "energies": "Differences of single points on those structures, with all electrons and scalar relativity (X2C), in x2c-TZVPPall with diffuse s, p and d functions (on H, x2c-TZVPall with a diffuse s). Each electronic state is the lowest found in ωB97X-D3(BJ), and the other methods start from it. Open shells are unrestricted, and so is a singlet where that was found to lower it. The main method is ωB97M-V, whose VV10 term is added after convergence, and B2GP-PLYP is a double hybrid. Each species has the spin that is lowest in ωB97M-V, unless all three other functionals put another lower. PBE0, and r²SCAN more so, tend to spread a hole or an extra electron too widely, which makes such ions too stable. An anion counts only if it holds its electron, in ωB97M-V and at its own structure, since the energy of one that doesn't depends on the basis.", "shared_terms": "Every method's value includes the same spin–orbit shift, from two-component X2C with Boettger's screening, in a split-valence basis, with 30% exact and 70% non-collinear Slater exchange, whose spin part is scaled where a transition metal's spin would otherwise change. In tests that scaling itself lowered a state by up to 0.14 eV (2% of an ionisation energy), and which states had it isn't recorded. The shift can also miss much of a degenerate level's lowering, which matters most in small radicals of heavy metals. Adiabatic values and thresholds are for 0 K, with the same unscaled zero-point energies. Vertical ones have none. An affinity is positive where the anion lies below the neutral.", "neutrals_whose_search_was_refined_in_PBE0-D3(BJ)_in_dft": ["SiMe3(OCH2CF3)", "CH3", "SiMe3", "OCH2CF3"]}, "checks_against_measurements": ["On 58 measured vertical ionisation energies of main-group molecules (all closed-shell, and mostly halides, hydrides and organics), ωB97M-V is off by a mean of 0.14 eV (1.3%), which passes the limit of 3% that was set beforehand, as do its trends. It had no case like this one, so this counts as unchecked.", "On 34 measured adiabatic ionisation energies of main-group molecules (mostly small hydrides, halides and alkyls, and none of Ga, In, Sn or Zn), ωB97M-V is off by a mean of 0.16 eV (1.6%), which passes the limit of 3% that was set beforehand, as do its trends. It had no case like this one, so this counts as unchecked.", "On 16 measured thresholds of dissociative ionisation (of halomethanes, three hydrides and three carbonyls), ωB97M-V is off by a mean of 0.25 eV (2.1%), which passes the limit of 3% that was set beforehand, as do its trends. It had no case like this one, so this counts as unchecked.", "Vertical affinities and the other thresholds have no check of their own."], "check_of_the_search": "120 of these molecules, of up to 25 atoms, were drawn at random and calculated again from other starts, with twice the search. Of 63 main-group ones, 59 kept their ionisation energies and adiabatic affinity within 0.05 eV (about 0.5% of an ionisation energy), and in 1 a value changed by over 0.2 eV or only one search found the ion. Of 57 with a transition metal, 54 kept their ionisation energies and adiabatic affinity within 0.05 eV (about 0.5% of an ionisation energy), and in none a value changed by over 0.2 eV or only one search found the ion.", "check_in_a_second_code": "Psi4 1.11 repeated ωB97M-V's single points for 56 small molecules drawn at random, from its own first guess and with no search for the electronic state. Of 99 adiabatic ionisation energies and affinities, 88 agree within 0.02 eV (about 0.2% of an ionisation energy, or 1% of an affinity), and 9 differ by over 0.1 eV. In 8 of those Psi4's total energies are the higher, as they would be if it stopped in a higher state. The median difference is 0.3 meV. ", "ionisation": {"vertical_ionisation_energy": {"eV": {"ωB97M-V": 10.17, "PBE0-D3(BJ)": 9.82, "r²SCAN-D4": 9.54, "B2GP-PLYP-D3(BJ)": 10.16}, "agreement": "They agree on its sign, and span 0.63 eV (6% of ωB97M-V's).", "of_which_eV": {"spin–orbit": 0.0}}, "adiabatic_ionisation_energy": {"eV": {"ωB97M-V": 9.41, "PBE0-D3(BJ)": 9.25, "r²SCAN-D4": 9.1, "B2GP-PLYP-D3(BJ)": 9.37}, "agreement": "They agree on its sign, and span 0.31 eV (3% of ωB97M-V's).", "of_which_eV": {"zero-point": -0.07, "spin–orbit": 0.0}}, "the_ion's_relaxation_from_the_neutral's_structure_in_ωB97M-V_eV": -0.69, "the_orbital_that_is_emptied_in_ωB97M-V": {"percent_on": {"C 2p": 45, "O 2p": 35, "H 1s": 6, "Si 3p": 5}, "rms_radius_Å": 2.0, "without_that_electron_it_is_a": "doublet"}}, "attachment": {"notes": ["At the neutral's structure, SiMe3(OCH2CF3)⁻ isn't bound in these calculations, so no vertical affinity is given.", "No form of SiMe3(OCH2CF3)⁻ was found that holds its electron and lies less than 1 eV above SiMe3(OCH2CF3), in ωB97X-D3(BJ) and without zero-point energy."]}, "breaking": {"a_threshold_is": "The least energy that an electron has to bring, for two parts at rest in their lowest forms. An ion can appear later than that, since no barrier or rate of breaking is calculated, and attachment happens only at the molecule's resonances, which aren't calculated either. A negative threshold means that the step gives out energy. To break a bond into neutrals or an ion pair, an electron usually has to excite the molecule first, which can take several eV more than the energy given. Only the breaks that are listed were calculated, and another, such as one within a ligand or the loss of H2 or HX, may need less.", "breaks": [{"parts": [{"species": "SiMe2(OCH2CF3)", "name": "dimethyl(2,2,2-trifluoroethoxo)silicon", "spins": {"SiMe2(OCH2CF3)": "doublet", "SiMe2(OCH2CF3)⁺": "singlet", "SiMe2(OCH2CF3)⁻": "singlet"}, "in_ωB97M-V_eV": {"adiabatic ionisation energy, to SiMe2(OCH2CF3)⁺ (rearranged)": 5.79, "adiabatic electron affinity": 1.45}, "notes": ["SiMe2(OCH2CF3)⁺ has 1 new Si–F contact at a bonding distance (1.86 Å)."]}, {"species": "CH3", "name": "methyl radical", "spins": {"CH3": "doublet", "CH3⁺": "singlet", "CH3⁻": "singlet"}, "in_ωB97M-V_eV": {"adiabatic ionisation energy": 9.74, "adiabatic electron affinity": 0.05}}], "thresholds": [{"bond dissociation energy at 0 K": "SiMe3(OCH2CF3) → SiMe2(OCH2CF3) + CH3", "eV": {"ωB97M-V": 4.08, "PBE0-D3(BJ)": 3.84, "r²SCAN-D4": 3.67, "B2GP-PLYP-D3(BJ)": 3.9}, "agreement": "They agree on its sign, and span 0.41 eV (10% of ωB97M-V's).", "of_which_eV": {"zero-point": -0.22, "spin–orbit": 0.0}}, {"dissociative ionisation": "e⁻ + SiMe3(OCH2CF3) → SiMe2(OCH2CF3)⁺ (rearranged) + CH3 + 2 e⁻", "eV": {"ωB97M-V": 9.87, "PBE0-D3(BJ)": 9.87, "r²SCAN-D4": 9.67, "B2GP-PLYP-D3(BJ)": 9.87}, "agreement": "They agree on its sign, and span 0.20 eV (2% of ωB97M-V's).", "of_which_eV": {"zero-point": -0.2, "spin–orbit": 0.0}, "dissociation_energy_of_SiMe3(OCH2CF3)⁺_into_these_in_ωB97M-V_eV": 0.46}, {"dissociative ionisation": "e⁻ + SiMe3(OCH2CF3) → SiMe2(OCH2CF3) + CH3⁺ + 2 e⁻", "eV": {"ωB97M-V": 13.82, "PBE0-D3(BJ)": 13.83, "r²SCAN-D4": 13.82, "B2GP-PLYP-D3(BJ)": 13.68}, "agreement": "They agree on its sign, and span 0.15 eV (1% of ωB97M-V's).", "of_which_eV": {"zero-point": -0.17, "spin–orbit": 0.0}, "dissociation_energy_of_SiMe3(OCH2CF3)⁺_into_these_in_ωB97M-V_eV": 4.41}, {"dissociative attachment": "e⁻ + SiMe3(OCH2CF3) → SiMe2(OCH2CF3)⁻ + CH3", "eV": {"ωB97M-V": 2.63, "PBE0-D3(BJ)": 2.6, "r²SCAN-D4": 2.49, "B2GP-PLYP-D3(BJ)": 2.62}, "agreement": "They agree on its sign, and span 0.14 eV (5% of ωB97M-V's).", "of_which_eV": {"zero-point": -0.29, "spin–orbit": 0.0}}, {"dissociative attachment": "e⁻ + SiMe3(OCH2CF3) → SiMe2(OCH2CF3) + CH3⁻", "eV": {"ωB97M-V": 4.03, "PBE0-D3(BJ)": 3.91, "r²SCAN-D4": 3.8, "B2GP-PLYP-D3(BJ)": 3.95}, "agreement": "They agree on its sign, and span 0.23 eV (6% of ωB97M-V's).", "of_which_eV": {"zero-point": -0.25, "spin–orbit": 0.0}}, {"ion pair": "e⁻ + SiMe3(OCH2CF3) → SiMe2(OCH2CF3)⁺ (rearranged) + CH3⁻ + e⁻", "eV": {"ωB97M-V": 9.82, "PBE0-D3(BJ)": 9.95, "r²SCAN-D4": 9.8, "B2GP-PLYP-D3(BJ)": 9.91}, "agreement": "They agree on its sign, and span 0.15 eV (2% of ωB97M-V's).", "of_which_eV": {"zero-point": -0.23, "spin–orbit": 0.0}}]}, {"parts": [{"species": "SiMe3", "name": "trimethylsilyl radical", "spins": {"SiMe3": "doublet", "SiMe3⁺": "singlet", "SiMe3⁻": "singlet"}, "in_ωB97M-V_eV": {"adiabatic ionisation energy": 6.05, "adiabatic electron affinity": 0.92}}, {"species": "OCH2CF3", "name": "2,2,2-trifluoroethoxyl radical", "spins": {"OCH2CF3": "doublet", "OCH2CF3⁺": "singlet", "OCH2CF3⁻": "singlet"}, "in_ωB97M-V_eV": {"adiabatic ionisation energy, to OCH2CF3⁺ (rearranged)": 7.79, "adiabatic electron affinity": 2.45}, "notes": ["OCH2CF3⁺ has 1 stretched or broken C–C bond (2.43 Å) and 1 new O–C contact at a bonding distance (1.54 Å).", "In the search's def2-SVP, the lowest form with the neutral's bonds is a triplet 3.2 eV higher, which may not be a minimum."]}], "thresholds": [{"bond dissociation energy at 0 K": "SiMe3(OCH2CF3) → SiMe3 + OCH2CF3", "eV": {"ωB97M-V": 5.21, "PBE0-D3(BJ)": 4.85, "r²SCAN-D4": 4.82, "B2GP-PLYP-D3(BJ)": 5.15}, "agreement": "They agree on its sign, and span 0.39 eV (7% of ωB97M-V's).", "of_which_eV": {"zero-point": -0.18, "spin–orbit": 0.0}}, {"dissociative ionisation": "e⁻ + SiMe3(OCH2CF3) → SiMe3⁺ + OCH2CF3 + 2 e⁻", "eV": {"ωB97M-V": 11.25, "PBE0-D3(BJ)": 11.09, "r²SCAN-D4": 11.12, "B2GP-PLYP-D3(BJ)": 11.31}, "agreement": "They agree on its sign, and span 0.22 eV (2% of ωB97M-V's).", "of_which_eV": {"zero-point": -0.2, "spin–orbit": 0.0}, "dissociation_energy_of_SiMe3(OCH2CF3)⁺_into_these_in_ωB97M-V_eV": 1.85}, {"dissociative ionisation": "e⁻ + SiMe3(OCH2CF3) → SiMe3 + OCH2CF3⁺ (rearranged) + 2 e⁻", "eV": {"ωB97M-V": 13.0, "PBE0-D3(BJ)": 12.8, "r²SCAN-D4": 12.77, "B2GP-PLYP-D3(BJ)": 12.95}, "agreement": "They agree on its sign, and span 0.23 eV (2% of ωB97M-V's).", "of_which_eV": {"zero-point": -0.11, "spin–orbit": 0.0}, "dissociation_energy_of_SiMe3(OCH2CF3)⁺_into_these_in_ωB97M-V_eV": 3.59}, {"dissociative attachment": "e⁻ + SiMe3(OCH2CF3) → SiMe3⁻ + OCH2CF3", "eV": {"ωB97M-V": 4.28, "PBE0-D3(BJ)": 4.13, "r²SCAN-D4": 4.14, "B2GP-PLYP-D3(BJ)": 4.38}, "agreement": "They agree on its sign, and span 0.25 eV (6% of ωB97M-V's).", "of_which_eV": {"zero-point": -0.24, "spin–orbit": 0.0}}, {"dissociative attachment": "e⁻ + SiMe3(OCH2CF3) → SiMe3 + OCH2CF3⁻", "eV": {"ωB97M-V": 2.75, "PBE0-D3(BJ)": 2.52, "r²SCAN-D4": 2.46, "B2GP-PLYP-D3(BJ)": 2.66}, "agreement": "They agree on its sign, and span 0.29 eV (11% of ωB97M-V's).", "of_which_eV": {"zero-point": -0.19, "spin–orbit": 0.0}}, {"ion pair": "e⁻ + SiMe3(OCH2CF3) → SiMe3⁺ + OCH2CF3⁻ + e⁻", "eV": {"ωB97M-V": 8.8, "PBE0-D3(BJ)": 8.75, "r²SCAN-D4": 8.75, "B2GP-PLYP-D3(BJ)": 8.82}, "agreement": "They agree on its sign, and span 0.07 eV (1% of ωB97M-V's).", "of_which_eV": {"zero-point": -0.21, "spin–orbit": 0.0}}]}], "notes": ["In ωB97M-V the lowest dissociative ionisation here is e⁻ + SiMe3(OCH2CF3) → SiMe2(OCH2CF3)⁺ (rearranged) + CH3 + 2 e⁻, at 9.87 eV. It's the lowest in the other methods too.", "Of the thresholds given, the lowest whose ion keeps its own bonds is e⁻ + SiMe3(OCH2CF3) → SiMe3⁺ + OCH2CF3 + 2 e⁻, at 11.25 eV.", "In ωB97M-V the lowest dissociative attachment here is e⁻ + SiMe3(OCH2CF3) → SiMe2(OCH2CF3)⁻ + CH3, at 2.63 eV. Another is lower in PBE0-D3(BJ) and r²SCAN-D4."]}, "structures": [{"species": "SiMe3(OCH2CF3)", "spin": "singlet", "in_ωB97X-D3(BJ)": {"parts": [{"part": "Si", "count": 1, "Hirshfeld_charge_e": 0.43}, {"part": "Me", "count": 3, "distances_Å": {"Si–C": 1.862}, "Hirshfeld_charge_e": -0.09}, {"part": "OCH2CF3", "count": 1, "distances_Å": {"Si–O": 1.673}, "Hirshfeld_charge_e": -0.18}], "angles_degrees": {"C–Si–C": [110, 111], "C–Si–O": [105, 109, 110]}, "zero_point_energy_eV": 4.364, "atoms_Å": "Si 0.000 0.000 0.000; C -0.025 -0.597 -1.763; H 0.998 -0.664 -2.164; H -0.602 0.080 -2.411; H -0.478 -1.600 -1.825; C 0.990 -1.166 1.062; H 2.031 -1.223 0.708; H 1.006 -0.832 2.112; H 0.565 -2.182 1.031; C -1.736 0.199 0.661; H -1.741 0.571 1.698; H -2.240 -0.781 0.661; H -2.338 0.881 0.041; F -1.069 2.627 -1.778; C -0.108 3.341 -1.148; F 0.948 3.407 -1.975; F -0.584 4.594 -0.985; C 0.249 2.736 0.205; O 0.802 1.466 0.078; H -0.673 2.749 0.812; H 0.980 3.414 0.674"}}, {"species": "SiMe3(OCH2CF3)⁺", "spin": "doublet", "⟨S²⟩_in_ωB97M-V": 0.75, "starts_relaxed": {"by the learned potential": 28, "by DFT": 3}, "in_ωB97X-D3(BJ)": {"parts": [{"part": "Si", "count": 1, "Hirshfeld_charge_e": 0.55, "Hirshfeld_spin": 0.15}, {"part": "Me", "count": 1, "distances_Å": {"Si–C": 2.192}, "Hirshfeld_charge_e": 0.3, "Hirshfeld_spin": 0.65}, {"part": "Me", "count": 1, "distances_Å": {"Si–C": 1.836}, "Hirshfeld_charge_e": 0.07, "Hirshfeld_spin": 0.07}, {"part": "Me", "count": 1, "distances_Å": {"Si–C": 1.833}, "Hirshfeld_charge_e": 0.05, "Hirshfeld_spin": 0.04}, {"part": "OCH2CF3", "count": 1, "distances_Å": {"Si–O": 1.608}, "Hirshfeld_charge_e": 0.02, "Hirshfeld_spin": 0.08}], "angles_degrees": {"C–Si–C": [98, 103, 121], "C–Si–O": [100, 111, 118]}, "zero_point_energy_eV": 4.293, "atoms_Å": "Si 0.000 0.000 0.000; C 0.098 -0.567 -2.115; H 1.166 -0.412 -2.308; H -0.599 0.183 -2.509; H -0.256 -1.602 -2.027; C 1.082 -1.322 0.671; H 2.099 -1.270 0.257; H 1.147 -1.157 1.762; H 0.656 -2.320 0.496; C -1.803 0.009 0.331; H -1.952 0.258 1.398; H -2.235 -0.989 0.158; H -2.342 0.748 -0.278; F -1.127 2.392 -1.923; C -0.034 3.115 -1.554; F 0.939 2.822 -2.427; F -0.340 4.405 -1.648; C 0.366 2.766 -0.124; O 0.772 1.410 -0.041; H -0.488 2.976 0.537; H 1.219 3.395 0.164"}}], "run_times": ["ωB97X-D3(BJ) relaxations of a neutral species, with its vibrations, and its single points in four functionals and with spin–orbit coupling, and its ions at that structure, its Hartree–Fock orbitals and its dipole in small fields, in PySCF, 2 runs (17 to 21 atoms): 1,028 to 1,086 s each on 8 vCPUs (AMD EPYC).", "search over the ions' shapes, conformers and spins, with the learned potential OrbMol-v2, 5 runs (4 to 21 atoms): 24 to 123 s each on 4 vCPUs (AMD EPYC).", "ωB97X-D3(BJ) relaxations of a cation, with its vibrations, and its single points in four functionals and with spin–orbit coupling, in PySCF, 2 runs (17 to 21 atoms): 744 to 1,848 s each on 8 vCPUs (AMD EPYC).", "ωB97X-D3(BJ) relaxations of an anion, in PySCF (21 atoms): 748 s on 8 vCPUs (AMD EPYC).", "search over shapes, conformers and spins, with the learned potential OrbMol-v2 (17 atoms): 55 s on 4 vCPUs (AMD EPYC).", "ωB97X-D3(BJ) relaxations of an anion, with its vibrations, and its single points in four functionals and with spin–orbit coupling, in PySCF (17 atoms): 666 s on 8 vCPUs (AMD EPYC).", "ωB97X-D3(BJ) relaxations of a neutral species, with its vibrations, and its single points in four functionals and with spin–orbit coupling, and its ions at that structure, its Hartree–Fock orbitals and its dipole in small fields, in PySCF, 3 runs (4 to 13 atoms): 35 to 949 s each on 4 vCPUs (AMD EPYC).", "ωB97X-D3(BJ) relaxations of a cation, with its vibrations, and its single points in four functionals and with spin–orbit coupling, in PySCF, 3 runs (4 to 13 atoms): 17 to 847 s each on 4 vCPUs (AMD EPYC).", "ωB97X-D3(BJ) relaxations of an anion, with its vibrations, and its single points in four functionals and with spin–orbit coupling, in PySCF, 3 runs (4 to 13 atoms): 29 to 713 s each on 4 vCPUs (AMD EPYC)."]}